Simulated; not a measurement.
{"material": "amorphous HfO₂ on monolayer MoTe₂", "family": "amorphous insulators on monolayer channels", "design": {"channel": "MoTe2", "host": "Hf", "guest": null, "share": 0.3, "nitrogen": 0}, "what": "one periodic stack of amorphous HfO₂ and monolayer MoTe₂, with two interfaces", "formula": "Hf45Mo12H8O94Te24", "method": "A stack is periodic, with one perfect trigonal prismatic sheet of 12 formula units between the two faces of a film of the insulator. The film was melted and quenched alone by the learned potential PET-MAD, with every mass set to 25 u, and four hydrogens on each face, which extra anions balance (two H₂O in an oxide). Restraints kept it within 21 Å, the anions apart, and each hydrogen on an anion near its face. That potential, with D3's dispersion, laid the sheet on the film and set the stack's height. Then r²SCAN+rVV10 relaxed its atoms for up to about eight steps at Γ, and r²SCAN at one other k-point lined up the sheet and the film's middle by the potentials at their atoms. The insulator's edges are medians over 6 cells of the glass alone, which PET-MAD quenched and r²SCAN relaxed. They are from PBE0 with 1/ε∞ of exact exchange, in one snapshot of PET-MAD's zero-point and 300 K vibrations. The sheet is cut from the 2H crystal, as r²SCAN+rVV10 relaxes that. Its edges are the free sheet's in HSE06, each moved as spin–orbit coupling moves r²SCAN's. The code is our DFT code, but for the crystal, the spin–orbit shifts and the glass's ε∞, which are VASP's.", "check_against_measurements": {"summary": "This method failed its check, against 20 barriers for holes by photoemission on MoS₂ and WS₂ of one or more layers. A change of insulator was 1.31 eV off (root mean square), where 0.5 was allowed and predicting no change gives 1.28. The values were 1.0 eV off, and the worst, one each of TiO₂ and ZnO, 2.5 eV. Three changes of channel on silica were 0.95 eV off, against 0.57. Six conduction edges by internal photoemission were from 0.4 eV too low to 1.4 eV too high. These figures are from before hydrogen was tethered to the anions in the melt. The channel's gap, which the barrier for electrons subtracts, is unchecked, as are the density, the permittivity and the bonds.", "properties": {}}, "caveats": ["The barriers rest on the dipoles of the film's faces, which the potential and the assumed amount of hydrogen set, and the standard errors leave that out. The potential feels no long-range field, and nothing keeps a film unpolarised. So a stack's barriers are for the film's middle, between faces whose own can differ by 2 eV. An insulator that is grown on a sheet may meet it quite differently, and its screening of the sheet's gap isn't included.", "A stack has a gap if r²SCAN gives it over 0.3 eV at its one k-point. The others are averaged in, and the mean is unsound if they are the majority.", "By our own rule, a cell is partly crystallised if its cations' strongest Bragg peak is over half a perfect crystal's. Glassy ones have 0.15 to 0.4 of it, and some lie between.", "The hybrid's gaps of these glasses can miss those of real films by about 2 eV either way. Silica's is 9.9 eV against a measured 8.9 (Afanas'ev and Stesmans, 2000).", "The quick quench leaves defects in some films, such as molecules of water, or silicon with under four anions."], "this_stack": {"electron_barrier_ev": 1.671, "hole_barrier_ev": 3.19, "r2scan_gap_at_one_k_point_ev": 1.511}, "mean_of_all_stacks": {"electron_barrier_ev": 1.716, "hole_barrier_ev": 3.143, "percent_with_a_gap": 100.0}, "partly_crystallised": false, "strongest_bragg_peak_of_the_cations": 0.26, "closest_pair_across_without_hydrogen": {"atoms": "Te–O", "angstrom": 2.83}, "hydrogens_on_no_anion": 0, "quench_ps": 13.8, "structure_from_learned_potential": {"lattice_angstrom": [[12.271, 0.0, 0.0], [-6.135, 10.627, 0.0], [0.0, 0.0, 24.379]], "sites_fractional": [["Mo", 0.1437, 0.6475, 0.061], ["Te", 0.8111, 0.3119, 0.9851], ["Te", 0.8089, 0.3116, 0.1325], ["Mo", 0.3106, 0.9791, 0.059], ["Te", 0.9776, 0.6454, 0.9859], ["Te", 0.9748, 0.6455, 0.1336], ["Mo", 0.1425, 0.1444, 0.0595], ["Te", 0.8103, 0.8125, 0.9849], ["Te", 0.8084, 0.8106, 0.1325], ["Mo", 0.307, 0.4755, 0.0594], ["Te", 0.9755, 0.1446, 0.9865], ["Te", 0.9757, 0.1444, 0.1331], ["Mo", 0.4766, 0.8115, 0.0583], ["Te", 0.143, 0.4822, 0.9877], ["Te", 0.1434, 0.4789, 0.1339], ["Mo", 0.4763, 0.3122, 0.0585], ["Te", 0.143, 0.9785, 0.9853], ["Te", 0.143, 0.9776, 0.1327], ["Mo", 0.6434, 0.6444, 0.0581], ["Te", 0.3071, 0.3098, 0.9855], ["Te", 0.3098, 0.3111, 0.1331], ["Mo", 0.8084, 0.9774, 0.0593], ["Te", 0.473, 0.6411, 0.9854], ["Te", 0.4749, 0.6419, 0.1307], ["Mo", 0.6431, 0.1445, 0.0584], ["Te", 0.3089, 0.8113, 0.9855], ["Te", 0.3128, 0.814, 0.1332], ["Mo", 0.8099, 0.4789, 0.059], ["Te", 0.4766, 0.1451, 0.9848], ["Te", 0.4775, 0.1463, 0.1321], ["Mo", 0.976, 0.8116, 0.0591], ["Te", 0.6437, 0.4778, 0.9846], ["Te", 0.6427, 0.479, 0.1323], ["Mo", 0.9767, 0.3126, 0.0599], ["Te", 0.6433, 0.9777, 0.9844], ["Te", 0.6422, 0.9779, 0.1323], ["Hf", 0.4869, 0.5558, 0.68], ["Hf", 0.2167, 0.1921, 0.6912], ["Hf", 0.9045, 0.9028, 0.3819], ["O", 0.8086, 0.6746, 0.5223], ["Hf", 0.3033, 0.3285, 0.5674], ["Hf", 0.3336, 0.7157, 0.3593], ["Hf", 0.564, 0.0288, 0.6661], ["O", 0.9557, 0.9129, 0.4783], ["O", 0.0447, 0.2329, 0.6689], ["O", 0.6071, 0.4513, 0.7268], ["O", 0.7639, 0.1533, 0.6661], ["O", 0.0518, 0.8843, 0.3646], ["Hf", 0.3715, 0.8816, 0.5072], ["Hf", 0.4799, 0.3627, 0.7911], ["Hf", 0.0274, 0.5739, 0.6344], ["O", 0.8752, 0.5052, 0.4032], ["O", 0.3487, 0.3854, 0.8434], ["O", 0.2785, 0.576, 0.8171], ["O", 0.4057, 0.3177, 0.3747], ["Hf", 0.9958, 0.8882, 0.6603], ["O", 0.4266, 0.0619, 0.5255], ["Hf", 0.0505, 0.5609, 0.4351], ["O", 0.1579, 0.5278, 0.4952], ["O", 0.6683, 0.2735, 0.461], ["O", 0.6598, 0.699, 0.7094], ["O", 0.9485, 0.3623, 0.4548], ["O", 0.6408, 0.015, 0.8336], ["O", 0.2411, 0.8155, 0.7568], ["O", 0.9284, 0.8009, 0.7411], ["O", 0.1399, 0.4918, 0.6196], ["O", 0.5189, 0.2403, 0.8257], ["Hf", 0.6421, 0.9946, 0.4066], ["Hf", 0.0262, 0.3632, 0.5301], ["O", 0.6157, 0.9397, 0.6085], ["O", 0.4231, 0.2408, 0.5852], ["Hf", 0.3131, 0.6933, 0.7508], ["O", 0.0719, 0.163, 0.4529], ["O", 0.4886, 0.7482, 0.7759], ["O", 0.3319, 0.8293, 0.4314], ["O", 0.8363, 0.5055, 0.6532], ["Hf", 0.3697, 0.5771, 0.4906], ["O", 0.7694, 0.2833, 0.7855], ["O", 0.9243, 0.4099, 0.5763], ["O", 0.7909, 0.707, 0.4145], ["O", 0.207, 0.7253, 0.6147], ["Hf", 0.5244, 0.3329, 0.6575], ["Hf", 0.778, 0.3132, 0.6292], ["O", 0.5405, 0.8456, 0.3571], ["O", 0.3107, 0.5638, 0.6932], ["O", 0.3414, 0.5107, 0.5722], ["O", 0.3955, 0.8081, 0.6805], ["O", 0.8345, 0.6144, 0.2968], ["Hf", 0.9699, 0.9604, 0.7941], ["Hf", 0.6952, 0.829, 0.6397], ["O", 0.1865, 0.158, 0.6099], ["O", 0.2021, 0.9915, 0.6603], ["O", 0.323, 0.3911, 0.2718], ["O", 0.5758, 0.5692, 0.343], ["O", 0.4413, 0.5091, 0.7574], ["O", 0.5753, 0.9683, 0.4839], ["Hf", 0.1232, 0.4065, 0.6988], ["O", 0.6827, 0.1738, 0.5666], ["O", 0.6104, 0.5433, 0.8249], ["O", 0.0482, 0.9326, 0.5756], ["Hf", 0.2597, 0.8601, 0.6722], ["O", 0.9435, 0.3345, 0.3437], ["O", 0.0574, 0.7521, 0.6791], ["O", 0.3123, 0.075, 0.4028], ["O", 0.0754, 0.7378, 0.4488], ["O", 0.9361, 0.3863, 0.6862], ["O", 0.9681, 0.0753, 0.3506], ["O", 0.9728, 0.6546, 0.5732], ["O", 0.3601, 0.3696, 0.6512], ["O", 0.3331, 0.391, 0.4848], ["O", 0.5124, 0.6969, 0.6305], ["O", 0.0419, 0.3621, 0.7776], ["O", 0.8653, 0.5704, 0.7674], ["Hf", 0.0064, 0.2244, 0.3886], ["Hf", 0.4455, 0.5872, 0.8278], ["O", 0.8223, 0.7485, 0.6324], ["O", 0.3966, 0.6291, 0.3075], ["O", 0.2086, 0.3161, 0.7426], ["O", 0.6027, 0.7818, 0.2373], ["Hf", 0.732, 0.7702, 0.484], ["O", 0.6788, 0.9312, 0.7077], ["Hf", 0.5024, 0.2234, 0.3996], ["Hf", 0.7121, 0.0289, 0.5423], ["Hf", 0.3727, 0.4612, 0.3458], ["O", 0.4607, 0.2712, 0.4708], ["Hf", 0.6019, 0.7409, 0.3149], ["O", 0.7489, 0.9076, 0.4297], ["O", 0.075, 0.3306, 0.8869], ["Hf", 0.1593, 0.3028, 0.8238], ["O", 0.7457, 0.8766, 0.5524], ["Hf", 0.6679, 0.8909, 0.7935], ["O", 0.36, 0.5885, 0.4094], ["O", 0.2246, 0.1372, 0.5133], ["Hf", 0.7743, 0.5823, 0.5954], ["O", 0.2733, 0.8317, 0.3301], ["Hf", 0.0446, 0.7244, 0.7645], ["O", 0.8119, 0.1501, 0.4068], ["O", 0.5531, 0.6551, 0.4893], ["O", 0.5142, 0.0358, 0.7422], ["O", 0.0562, 0.0359, 0.7211], ["O", 0.209, 0.8811, 0.5318], ["Hf", 0.5666, 0.2401, 0.5285], ["Hf", 0.7432, 0.5599, 0.3645], ["Hf", 0.3257, 0.6519, 0.6142], ["O", 0.1487, 0.5877, 0.3713], ["O", 0.7848, 0.8257, 0.3211], ["Hf", 0.0322, 0.0818, 0.5291], ["O", 0.4, 0.9975, 0.6265], ["Hf", 0.7379, 0.6378, 0.765], ["O", 0.0931, 0.1211, 0.8318], ["O", 0.5829, 0.7535, 0.8655], ["Hf", 0.2714, 0.0483, 0.577], ["Hf", 0.8778, 0.0986, 0.6982], ["Hf", 0.272, 0.2376, 0.4371], ["O", 0.6734, 0.3825, 0.5814], ["O", 0.3894, 0.2368, 0.7229], ["O", 0.1259, 0.2819, 0.5509], ["O", 0.8831, 0.9756, 0.6479], ["O", 0.1099, 0.5862, 0.7204], ["O", 0.6012, 0.2242, 0.6665], ["O", 0.8988, 0.1439, 0.5336], ["O", 0.6582, 0.3657, 0.362], ["O", 0.8629, 0.0428, 0.7768], ["Hf", 0.0101, 0.7904, 0.5162], ["Hf", 0.9253, 0.4334, 0.7663], ["Hf", 0.6036, 0.1438, 0.8033], ["O", 0.5931, 0.1221, 0.3794], ["O", 0.0645, 0.8594, 0.8242], ["O", 0.3799, 0.7338, 0.537], ["O", 0.0407, 0.5855, 0.8234], ["Hf", 0.2056, 0.8879, 0.3884], ["O", 0.5933, 0.5149, 0.6257], ["O", 0.7857, 0.8152, 0.8104], ["O", 0.2009, 0.3287, 0.3817], ["Hf", 0.7868, 0.3089, 0.3987], ["H", 0.2966, 0.3036, 0.2667], ["H", 0.003, 0.418, 0.3306], ["H", 0.5177, 0.7512, 0.2251], ["H", 0.878, 0.7007, 0.2851], ["H", 0.1181, 0.5858, 0.8327], ["H", 0.6507, 0.7477, 0.8827], ["H", 0.1266, 0.8889, 0.8529], ["H", 0.0294, 0.3751, 0.8842]]}, "structure_after_r2scan": {"lattice_angstrom": [[12.271, 0.0, 0.0], [-6.135, 10.627, 0.0], [0.0, 0.0, 24.379]], "sites_fractional": [["Mo", 0.0828, 0.6051, 0.0535], ["Te", 0.75, 0.2681, 0.9769], ["Te", 0.749, 0.2677, 0.1248], ["Mo", 0.2518, 0.9361, 0.0516], ["Te", 0.9176, 0.6015, 0.9775], ["Te", 0.9144, 0.6006, 0.1267], ["Mo", 0.081, 0.1007, 0.0515], ["Te", 0.753, 0.7685, 0.9794], ["Te", 0.751, 0.767, 0.1251], ["Mo", 0.2481, 0.433, 0.0512], ["Te", 0.9141, 0.0995, 0.9774], ["Te", 0.9152, 0.101, 0.1258], ["Mo", 0.416, 0.7676, 0.0507], ["Te", 0.0823, 0.4405, 0.9803], ["Te", 0.0823, 0.4345, 0.1256], ["Mo", 0.4158, 0.2678, 0.051], ["Te", 0.0837, 0.9348, 0.9782], ["Te", 0.0839, 0.9349, 0.1253], ["Mo", 0.5833, 0.6002, 0.0509], ["Te", 0.247, 0.2658, 0.9777], ["Te", 0.2486, 0.2669, 0.1252], ["Mo", 0.749, 0.9343, 0.052], ["Te", 0.4146, 0.5981, 0.977], ["Te", 0.4155, 0.5998, 0.1238], ["Mo", 0.5827, 0.1016, 0.0509], ["Te", 0.2486, 0.7683, 0.9778], ["Te", 0.2525, 0.7707, 0.126], ["Mo", 0.7499, 0.4349, 0.0511], ["Te", 0.4165, 0.1016, 0.9769], ["Te", 0.4176, 0.1029, 0.1252], ["Mo", 0.9182, 0.7668, 0.0518], ["Te", 0.5829, 0.4337, 0.9769], ["Te", 0.5827, 0.4344, 0.125], ["Mo", 0.9154, 0.2673, 0.0514], ["Te", 0.5831, 0.9346, 0.9775], ["Te", 0.5817, 0.9346, 0.125], ["Hf", 0.5028, 0.568, 0.6832], ["Hf", 0.2334, 0.2055, 0.6939], ["Hf", 0.9166, 0.9147, 0.383], ["O", 0.8243, 0.6875, 0.5239], ["Hf", 0.3196, 0.3409, 0.5697], ["Hf", 0.3492, 0.7296, 0.3615], ["Hf", 0.5822, 0.0433, 0.6681], ["O", 0.9716, 0.926, 0.4796], ["O", 0.0598, 0.2459, 0.6711], ["O", 0.6225, 0.4649, 0.7289], ["O", 0.7825, 0.1667, 0.6671], ["O", 0.0656, 0.8977, 0.3672], ["Hf", 0.3871, 0.8935, 0.5097], ["Hf", 0.4977, 0.3768, 0.7949], ["Hf", 0.0442, 0.5878, 0.6361], ["O", 0.8887, 0.5157, 0.4061], ["O", 0.3658, 0.3979, 0.846], ["O", 0.2913, 0.5836, 0.8178], ["O", 0.4208, 0.331, 0.3783], ["Hf", 0.0112, 0.8999, 0.6617], ["O", 0.4427, 0.0739, 0.5272], ["Hf", 0.0648, 0.5717, 0.4377], ["O", 0.1729, 0.5387, 0.4972], ["O", 0.683, 0.2853, 0.4633], ["O", 0.6765, 0.7121, 0.7117], ["O", 0.965, 0.3708, 0.456], ["O", 0.6606, 0.0274, 0.8359], ["O", 0.2575, 0.8276, 0.7585], ["O", 0.9462, 0.8146, 0.7423], ["O", 0.1563, 0.505, 0.6214], ["O", 0.5399, 0.2559, 0.8279], ["Hf", 0.6552, 0.0045, 0.408], ["Hf", 0.0413, 0.3733, 0.5318], ["O", 0.6324, 0.9522, 0.6106], ["O", 0.44, 0.2532, 0.5877], ["Hf", 0.3296, 0.7056, 0.7531], ["O", 0.0857, 0.1768, 0.4558], ["O", 0.5038, 0.7601, 0.7779], ["O", 0.3475, 0.8418, 0.4341], ["O", 0.8538, 0.5197, 0.6546], ["Hf", 0.3849, 0.588, 0.4929], ["O", 0.7868, 0.2932, 0.7866], ["O", 0.9405, 0.4213, 0.5778], ["O", 0.8054, 0.7193, 0.4164], ["O", 0.2249, 0.7391, 0.6164], ["Hf", 0.54, 0.3454, 0.6607], ["Hf", 0.7955, 0.3267, 0.6312], ["O", 0.5555, 0.8577, 0.3573], ["O", 0.3279, 0.5765, 0.6953], ["O", 0.3577, 0.5227, 0.5748], ["O", 0.4124, 0.8209, 0.6825], ["O", 0.8459, 0.6253, 0.2996], ["Hf", 0.989, 0.9733, 0.7954], ["Hf", 0.7109, 0.8413, 0.642], ["O", 0.2039, 0.1713, 0.613], ["O", 0.2171, 0.0017, 0.6612], ["O", 0.3378, 0.4028, 0.2746], ["O", 0.5897, 0.5814, 0.346], ["O", 0.4577, 0.5219, 0.7606], ["O", 0.5898, 0.9791, 0.4857], ["Hf", 0.1394, 0.4199, 0.7006], ["O", 0.6966, 0.1841, 0.569], ["O", 0.6278, 0.5568, 0.8272], ["O", 0.063, 0.9455, 0.577], ["Hf", 0.2768, 0.8725, 0.674], ["O", 0.9548, 0.3448, 0.3449], ["O", 0.0742, 0.7642, 0.6807], ["O", 0.324, 0.0873, 0.4064], ["O", 0.0911, 0.7496, 0.451], ["O", 0.9517, 0.4006, 0.6881], ["O", 0.9817, 0.0888, 0.3539], ["O", 0.9897, 0.6681, 0.5747], ["O", 0.3764, 0.3821, 0.6538], ["O", 0.3487, 0.4029, 0.4871], ["O", 0.5288, 0.7086, 0.6329], ["O", 0.0578, 0.3743, 0.7788], ["O", 0.8825, 0.5835, 0.769], ["Hf", 0.0206, 0.2383, 0.3917], ["Hf", 0.4598, 0.599, 0.8315], ["O", 0.8378, 0.7603, 0.634], ["O", 0.408, 0.6388, 0.3106], ["O", 0.2258, 0.3311, 0.744], ["O", 0.6072, 0.7592, 0.2344], ["Hf", 0.7472, 0.7828, 0.4859], ["O", 0.6963, 0.9447, 0.7099], ["Hf", 0.5166, 0.2357, 0.4024], ["Hf", 0.7265, 0.0404, 0.544], ["Hf", 0.3858, 0.4721, 0.3485], ["O", 0.4755, 0.2829, 0.4738], ["Hf", 0.6123, 0.7474, 0.3139], ["O", 0.7638, 0.9203, 0.4321], ["O", 0.0607, 0.3014, 0.8841], ["Hf", 0.1767, 0.3153, 0.8249], ["O", 0.7622, 0.8896, 0.5542], ["Hf", 0.6849, 0.902, 0.796], ["O", 0.3747, 0.6021, 0.4122], ["O", 0.239, 0.1499, 0.5158], ["Hf", 0.7897, 0.5942, 0.5968], ["O", 0.2869, 0.8449, 0.3332], ["Hf", 0.0618, 0.7373, 0.7667], ["O", 0.8242, 0.1605, 0.4086], ["O", 0.5686, 0.6672, 0.4914], ["O", 0.5353, 0.0512, 0.7446], ["O", 0.0709, 0.048, 0.7213], ["O", 0.2246, 0.8943, 0.5336], ["Hf", 0.5825, 0.2523, 0.5311], ["Hf", 0.7565, 0.5711, 0.3674], ["Hf", 0.3427, 0.6642, 0.6161], ["O", 0.1639, 0.6002, 0.3746], ["O", 0.7956, 0.8387, 0.3226], ["Hf", 0.0465, 0.0937, 0.5314], ["O", 0.4176, 0.0117, 0.6288], ["Hf", 0.7553, 0.6514, 0.7676], ["O", 0.1223, 0.1356, 0.8276], ["O", 0.5998, 0.7673, 0.8662], ["Hf", 0.2881, 0.0612, 0.579], ["Hf", 0.8944, 0.1105, 0.7007], ["Hf", 0.2856, 0.2482, 0.4396], ["O", 0.6916, 0.3963, 0.5827], ["O", 0.4056, 0.2492, 0.7256], ["O", 0.1423, 0.2941, 0.5533], ["O", 0.8988, 0.9881, 0.6497], ["O", 0.1272, 0.5986, 0.7213], ["O", 0.6187, 0.2379, 0.668], ["O", 0.9137, 0.156, 0.5361], ["O", 0.6719, 0.3769, 0.3646], ["O", 0.8807, 0.0549, 0.7793], ["Hf", 0.0257, 0.8035, 0.518], ["Hf", 0.9418, 0.4457, 0.7686], ["Hf", 0.6218, 0.1558, 0.8068], ["O", 0.606, 0.1329, 0.3822], ["O", 0.0795, 0.8701, 0.8262], ["O", 0.3957, 0.7452, 0.5388], ["O", 0.0586, 0.5995, 0.8242], ["Hf", 0.2182, 0.8997, 0.3913], ["O", 0.6091, 0.5264, 0.628], ["O", 0.8033, 0.8268, 0.8118], ["O", 0.215, 0.3405, 0.3842], ["Hf", 0.7996, 0.3191, 0.4003], ["H", 0.3021, 0.315, 0.2662], ["H", 0.0123, 0.4266, 0.3297], ["H", 0.524, 0.7091, 0.2189], ["H", 0.8798, 0.7079, 0.2838], ["H", 0.1332, 0.5966, 0.8357], ["H", 0.6662, 0.7636, 0.8862], ["H", 0.135, 0.8964, 0.8575], ["H", 0.9792, 0.2927, 0.8782]]}, "definitions": "The barrier for holes is the channel's valence edge less the insulator's, and that for electrons is the insulator's conduction edge less the channel's. By our own rule, the glass's valence edge passes over one filled level for every 20 anions, which in oxides usually puts it 0.2 to 0.7 eV under the highest, and with nitrogen can put it further. Its conduction edge passes over up to as many empty levels that are spread over fewer than ten atoms.", "run_times": ["r²SCAN and HSE06 on the channel in our DFT code, 2 runs (3 to 12 atoms): 17 to 235 s each on 16 vCPUs (AMD EPYC, Intel Xeon).", "melt, quench and vibrations of the glass with PET-MAD, 6 runs (99 atoms): 858 to 1,550 s each on 4 vCPUs (AMD EPYC, Intel Xeon).", "r²SCAN relaxation of the glass in our DFT code, 6 runs (99 atoms): 121 to 575 s each on 16 vCPUs (AMD EPYC, Intel Xeon).", "levels of the glass in our DFT code, once with HSE06 and twice with dielectric-dependent PBE0, 6 runs (99 atoms): 457 to 883 s each on 16 vCPUs (AMD EPYC, Intel Xeon).", "melt and quench of the film with PET-MAD, 16 runs (147 atoms): 1,958 to 2,576 s each on 4 vCPUs (AMD EPYC).", "relaxation of the sheet on the film with PET-MAD and D3, 16 runs (183 atoms): 486 to 861 s each on 4 vCPUs (AMD EPYC).", "r²SCAN+rVV10 relaxation of the stack in our DFT code, 16 runs (183 atoms): 149 to 481 s each on 16 vCPUs (AMD EPYC, Intel Xeon)."]}